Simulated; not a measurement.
{"formula": "Sm2SCl4", "space_group": "C2/c", "property": "effective masses", "method": {"name": "r²SCAN without spin–orbit coupling or phonons, as the bare bands' conductivity masses, averaged over each edge's carriers at 300 K", "program": "Our DFT code and BoltzTraP2 26.3.1"}, "notes": ["A carrier's mass is the harmonic mean over directions.", "The distance to the next band is the least at one k-point, among the states within 0.1 eV of the edge.", "Real 4f levels, which are left out, can lie within the gap, and then take the place of a band edge.", "Coordinates of k are in the reciprocal axes of the conventional cell.", "The remaining notes are on the crystal's structure and ground state.", "Sm is calculated as trivalent, with its 4f electrons held in the core, so their moment and levels are left out. Its PAW file is pslibrary's, regenerated with an added f projector that was set by agreement with VASP.", "Sm's empty 4f level may really lie below the conduction band, and narrow the gap.", "The gap in r²SCAN is usually too narrow, unless a real 4f level lies inside it."], "caution": "Some of these results are doubtful; see the notes after them.", "structure": {"cell": {"a": 15.259, "b": 6.429, "c": 7.032, "beta": 98.06}, "sites": [["Sm", "8f", 0.1073, 0.2072, 0.0778], ["S", "4e", 0, 0.9347, 0.25], ["Cl", "8f", 0.0885, 0.3952, 0.4245], ["Cl", "8f", 0.2202, 0.0804, 0.8198]], "relaxed_in": "r²SCAN", "starting_structure": "a measured one from the Crystallography Open Database"}, "values": {"electron_mass_mₑ": 1.7, "electron_masses_by_direction_mₑ": {"at 25° from [101]": 0.8, "along b": 2.7, "at 16° from [10−1]": 6.4}, "electron_density_of_states_mass_mₑ": 4.0, "effective_density_of_conduction_states_at_300_K_per_cm3": 2e+20, "conduction_bottom_at": "near k = (0.67, 0, 0.25)", "distance_to_the_next_conduction_band_eV": 0.0, "hole_mass_mₑ": 3.3, "hole_masses_by_direction_mₑ": {"along c": 2.2, "along b": 3.2, "normal to the bc plane": 7.1}, "hole_density_of_states_mass_mₑ": 5.4, "effective_density_of_valence_states_at_300_K_per_cm3": 3.1e+20, "valence_top_at": "near k = (0, 0.41, 0)", "distance_to_the_next_valence_band_eV": 0.0}, "ground_state": {"method": "r²SCAN", "program": "our DFT code", "energy_above_hull_meV_per_atom": 2, "magnetic_order_without_4f_moments": "none"}, "notes_on_the_results": {"on_the_method": {"known_error": "We have no test on bands as narrow as its holes', whose masses depend strongly on the functional, and whose real carriers often hop as small polarons."}}, "run_times": {"this_property": ["Our DFT code, r²SCAN single point with band energies, 5 runs (14 atoms, 30 k-points): from 9 s (bands at 50 k-points) to 31 s (bands at 320 k-points) on 16 vCPUs (AMD EPYC), summing to 96 s.", "Our DFT code, r²SCAN single point with band energies, 2 runs (14 atoms, 30 k-points): 11 s (bands at 2 k-points) and 13 s (bands at 14 k-points) on 4 vCPUs (AMD EPYC).", "BoltzTraP2, band interpolation and Boltzmann transport (14 atoms, 7 bands, 559 irreducible k-points): 24 s on 4 vCPUs (AMD EPYC).", "Together these used 29 vCPU-minutes."]}}